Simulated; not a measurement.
{"film": "amorphous InGaZnO₄ of low density (4.75 g/cm³)", "defect": "an oxygen vacancy", "method": "Plane-wave PAW DFT in VASP 6.6.1, with the potentials In_d, Ga_d_GW, Zn, O and H, at 450 eV, in a periodic amorphous cell of about 72 metal atoms, made self-consistent at the one k-point (¼, ¼, ¼). Each run begins with a rough one in PBEsol, which in a charged cell gives a BRMIX warning, as it starts from neutral atoms. Every run is a single point at a structure that r²SCAN relaxed in our DFT code, in a cell that a learned potential had quenched. A defect's structure is a minimum from a search about one site. It needn't be the lowest there, nor its charge the stable one. The cell has one defect for about 100 O, and a uniform background cancels any charge. Its O are matched to the perfect film's by the least movement, which also names any vacant site, and a distance from the defect is from the nearest of that site and its H. The O K edge is the absorption of X-rays by one O's 1s electron, in the dipole approximation, as the mean of three polarisations. The cell is made self-consistent, without spin, with a whole 1s electron or half of one taken from that O and from the cell, in the meta-GGA r²SCAN or LAK. With that density held, the empty levels are found at four special k-points. A line's energy is its level, plus the cost in total energy of the whole hole in the same functional, plus one constant for each method, which puts crystalline ZnO's highest peak at 537.6 eV, the median of seven published spectra, which span 1.1 eV. Lines are Gaussians, 1 eV wide at half height, and there are no vibrations or excitations of a second electron. Everything is for 528 to 548 eV. The edge is where the cross-section first reaches 0.25 Mb, the mean energy is weighted by it, and a peak is a maximum that stands out by 3% of the highest. An initial-state shift is the depth of r²SCAN's 1s level with no hole, less the mean in the perfect cell. For that, the levels of the half of the atoms that lie furthest from the defect are aligned with the perfect cell's. The O is the hydroxyl's, or at a vacancy the one within 4 Å whose level the vacancy changes most, up or down. It's compared with the O at the same site of the perfect film. A film's spectrum would be the mean over all its O. The initial-state shifts aren't corrected for the charged defect's periodic images or background. In, Ga and Zn count as bonded to O within 2.65, 2.35 and 2.5 Å, and to H within 2.45, 2.2 and 2.25, and H to O within 1.3.", "film's_making": "The film is modelled by 8 cubic, periodic and stoichiometric cells of 168 atoms, with no surface and no hydrogen of their own. A learned potential cooled each from a melt, at 10 K/ps from 1,900 to 700 K, in a swollen box that it then released, which left it less dense, with wider voids. r²SCAN relaxed the cells to zero pressure, though a cube keeps a shear stress of about 1 GPa, and aged them: it put a vacancy (neutral, and +2) or a proton at each O, or a hydride beside each metal atom, relaxed, undid that and relaxed again, and kept any form that was over 0.04 eV lower with no O–O or metal–metal bond. A wider search can still find lower ones. A sputtered or ALD film isn't made so, and its structure may differ.", "known_errors": "At three sites in r²SCAN with a whole hole, a 3×3×3 mesh in place of the four k-points changed the cross-section by 1% on average, and moved the edge and peaks by at most 0.1 eV, though a faint peak can come or go. No larger cell was tried, and no second code has repeated a spectrum.", "lab_check": "Six measured peaks of crystalline β-Ga₂O₃, In₂O₃ and Mg(OH)₂ were compared with our nearest ones. On the scale that we had fixed beforehand, from the highest peaks of ZnO and MgO, r²SCAN's with a whole hole were 1.0 eV off on average, or 30% of the peaks' spacing, which misses our bar of 15%. That matched different peaks of MgO, so after seeing the spectra we set the scale here on ZnO alone. On it the miss is 0.5 eV (15%) with a whole hole in either functional, which is no fresh test. Half a hole does as well on the oxides, but gives no separate first peak in the hydroxide. The heights weren't checked, and we found no measured spectrum of a film like these or of a defect.", "series": "O K edges: oxygen vacancies in amorphous InGaZnO₄ of low density (4.75 g/cm³)", "cell": {"name": "cell 6, site 84", "atoms_with_no_defect": "In24 Ga24 Zn24 O96", "side_Å": 13.84, "film's_density_g/cm³": 4.75}, "charge": "+2", "metals_about_the_vacant_site_in_the_perfect_film": "Ga2Zn", "atoms_within_4_Å_of_the_defect_or_described_below,_by_their_numbers_in_this_cell,_xyz_in_Å": "the vacant site: 0.00 0.00 0.00; Ga 28: 0.46 -1.61 1.87; O 142: 0.26 1.87 1.69; O 97: 1.77 -2.07 0.61; O 94: -0.58 2.56 -1.18; O 158: -1.03 -0.75 2.59; Ga 26: -0.98 2.70 0.60; Zn 55: 1.18 2.13 -1.75; O 115: 1.63 -0.59 2.93; O 83: -2.64 2.02 1.03; Ga 42: 1.94 2.63 1.42; O 118: 2.34 2.74 -0.35; O 166: -0.28 -3.28 1.50; O 79: 2.25 1.10 -2.81; In 14: 0.22 0.79 3.70", "about_this_form": ["A wider search in r²SCAN has since found a lower form at this site and charge."], "O": "atom 94", "is": "the most changed O within 4 Å", "neighbours_(and_how_many_O_each_metal_has)": "Ga at 1.83 Å (4 O), Zn at 1.90 Å (3 O), In at 2.10 Å (5 O)", "from_the_defect_Å": 2.88, "in_the_perfect_film": "Ga at 1.85 Å (4 O), Zn at 1.99 Å (4 O), In at 2.04 Å (5 O)", "moved_from_there_Å": 0.21, "initial-state_shift_in_r²SCAN_eV": 0.58, "of_which_the_change_from_the_perfect_film_eV": 1.02, "absorption_in_the_perfect_film": {"cross-section_in_Mb_at_every_0.5_eV_from_528_eV": {"r²SCAN, whole hole": "0.00 0.00 0.00 0.00 0.01 0.05 0.13 0.20 0.28 0.44 0.65 0.90 1.03 1.01 1.04 0.95 0.74 0.57 0.55 0.65 0.76 0.75 0.65 0.55 0.47 0.40 0.36 0.34 0.36 0.39 0.39 0.35 0.33 0.37 0.43 0.45 0.43 0.41 0.40 0.38 0.39", "r²SCAN, half a hole": "0.00 0.00 0.00 0.00 0.02 0.07 0.13 0.20 0.29 0.39 0.55 0.75 0.83 0.94 1.09 1.14 0.98 0.79 0.74 0.81 0.93 0.95 0.86 0.75 0.63 0.53 0.47 0.46 0.48 0.47 0.43 0.39 0.41 0.46 0.49 0.49 0.48 0.47 0.45 0.44 0.44", "LAK, whole hole": "0.00 0.00 0.00 0.00 0.02 0.07 0.15 0.21 0.31 0.48 0.71 0.96 1.03 1.01 1.01 0.88 0.65 0.53 0.57 0.68 0.71 0.68 0.60 0.52 0.43 0.36 0.34 0.35 0.36 0.38 0.38 0.34 0.33 0.38 0.41 0.41 0.41 0.40 0.38 0.38 0.39"}, "peaks_in_eV_(and_Mb)": {"r²SCAN, whole hole": "535.0 (1.04), 538.2 (0.77), 542.7 (0.39), 545.5 (0.45)", "r²SCAN, half a hole": "535.4 (1.15), 538.3 (0.96), 545.2 (0.50)", "LAK, whole hole": "533.9 (1.04), 537.9 (0.72), 542.7 (0.39), 545.3 (0.41)"}, "edge_eV": {"r²SCAN, whole hole": 531.83, "r²SCAN, half a hole": 531.78, "LAK, whole hole": 531.76}, "mean_energy_eV": {"r²SCAN, whole hole": 538.53, "r²SCAN, half a hole": 538.83, "LAK, whole hole": 538.42}}, "absorption_with_the_defect": {"cross-section_in_Mb_at_every_0.5_eV_from_528_eV": {"r²SCAN, whole hole": "0.00 0.00 0.00 0.00 0.00 0.00 0.01 0.05 0.14 0.34 0.68 1.05 1.31 1.35 1.12 0.85 0.74 0.71 0.66 0.54 0.47 0.51 0.58 0.59 0.54 0.49 0.44 0.38 0.35 0.35 0.40 0.43 0.41 0.37 0.33 0.34 0.37 0.40 0.41 0.39 0.37", "r²SCAN, half a hole": "0.00 0.00 0.00 0.00 0.00 0.01 0.03 0.07 0.15 0.27 0.44 0.72 1.10 1.36 1.28 1.14 1.02 0.95 0.83 0.68 0.66 0.71 0.75 0.76 0.71 0.64 0.54 0.46 0.43 0.46 0.51 0.51 0.47 0.41 0.39 0.41 0.43 0.44 0.44 0.42 0.40", "LAK, whole hole": "0.00 0.00 0.00 0.00 0.00 0.00 0.01 0.05 0.16 0.41 0.78 1.14 1.39 1.37 1.00 0.74 0.68 0.66 0.58 0.46 0.44 0.52 0.58 0.57 0.52 0.47 0.42 0.36 0.34 0.35 0.38 0.41 0.39 0.35 0.33 0.35 0.37 0.38 0.38 0.36 0.34"}, "peaks_in_eV_(and_Mb)": {"r²SCAN, whole hole": "534.3 (1.36), 539.2 (0.60), 543.5 (0.43)", "r²SCAN, half a hole": "534.6 (1.36), 539.3 (0.76), 543.2 (0.52), 546.7 (0.45)", "LAK, whole hole": "534.2 (1.43), 539.1 (0.58), 543.6 (0.41), 546.7 (0.39)"}, "edge_eV": {"r²SCAN, whole hole": 532.33, "r²SCAN, half a hole": 532.44, "LAK, whole hole": 532.22}, "mean_energy_eV": {"r²SCAN, whole hole": 538.52, "r²SCAN, half a hole": 538.83, "LAK, whole hole": 538.39}}, "change_from_the_perfect_film_eV": {"edge": {"r²SCAN, whole hole": 0.5, "r²SCAN, half a hole": 0.66, "LAK, whole hole": 0.46}, "mean energy": {"r²SCAN, whole hole": -0.01, "r²SCAN, half a hole": 0.0, "LAK, whole hole": -0.04}}, "run_times": ["r²SCAN ground state, with core levels and field gradients, in VASP, 2 runs (167 to 168 atoms): 738 to 1,453 s each on 16 vCPUs (AMD EPYC, Intel Xeon).", "r²SCAN single point with a core hole, and its absorption at that density, in VASP, 2 runs (167 to 168 atoms): 2,824 to 3,928 s each on 16 vCPUs (AMD EPYC).", "r²SCAN single point with half a core hole, and its absorption at that density, in VASP, 2 runs (167 to 168 atoms): 2,251 to 3,111 s each on 16 vCPUs (AMD EPYC, Intel Xeon).", "LAK single point with a core hole, and its absorption at that density, in VASP, 2 runs (167 to 168 atoms): 2,523 to 2,902 s each on 16 vCPUs (AMD EPYC).", "LAK ground state, with core levels and field gradients, in VASP, 2 runs (167 to 168 atoms): 980 to 1,194 s each on 16 vCPUs (AMD EPYC)."]}